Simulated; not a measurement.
{"formula": "NaAuF4", "space_group": "I4/mcm", "property": "infrared spectrum", "method": {"name": "r²SCAN, from the harmonic vibrations at Γ and the Born charges", "program": "dft", "known_error": "In our tests of r²SCAN on 200 measured infrared and Raman lines of 41 crystals, half of the frequencies were within 1.6% and nine in ten within 7%, soft ones worst, but no intensity was compared with a measurement."}, "notes": ["By symmetry, the optical modes are 2A1g + B1g + 2B2g + 4Eg, seen in Raman spectra alone; 3A2u + 5Eu, seen in infrared spectra alone; and A1u + 2A2g + 3B1u + B2u, seen in neither.", "Only a few kinds of bond are examined in naming a mode's motion, so it may also stretch others.", "The lines are at their harmonic, transverse frequencies. Stability away from Γ wasn't calculated. Intensities are areas, averaged over directions and for a mole of the formula as it's written. A relative one has the largest as 100, and is null where symmetry forbids the line. Brackets give the direction of the field that is absorbed. Only the main shares of the kinetic energy are given.", "The values leave out spin–orbit coupling.", "The remaining notes are on the crystal's structure and ground state.", "In our tests on compounds of Rh, Ir, Pd, Pt or Au with oxygen or a halogen, the gap in r²SCAN was typically 30 to 50% narrower than HSE06's, which may itself be too wide."], "caution": "The crystal's structure or ground state is in some doubt; see the notes after the results.", "structure": {"cell": {"a": 5.614, "c": 10.438}, "sites": [["Na", "4a", 0, 0, 0.25], ["Au", "4d", 0, 0.5, 0], ["F", "16l", 0.1736, 0.6736, 0.1305]], "relaxed_in": "r²SCAN", "starting_structure": "a measured one from the Crystallography Open Database"}, "values": {"infrared_active_lines": 8, "strongest_line_cm-1": 569, "its_intensity_km_per_mol": 330, "total_intensity_km_per_mol": 890, "highest_polar_longitudinal_frequency_cm-1": 626, "lines": [{"frequency_cm-1": 59, "symmetry": "B1u", "relative_intensity": null, "raman_active": false, "kinetic_energy": "Au 75%, F 25%", "motion": "shifts AuF₄ groups"}, {"frequency_cm-1": 93, "symmetry": "Eu (⊥ c)", "relative_intensity": 3, "raman_active": false, "kinetic_energy": "Au 82%, F 17%", "motion": "shifts AuF₄ groups"}, {"frequency_cm-1": 113, "symmetry": "B1g", "relative_intensity": null, "raman_active": true, "kinetic_energy": "F 100%", "motion": "turns AuF₄ groups"}, {"frequency_cm-1": 115, "symmetry": "Eg", "relative_intensity": null, "raman_active": true, "kinetic_energy": "F 100%", "motion": "turns AuF₄ groups"}, {"frequency_cm-1": 147, "symmetry": "Eu (⊥ c)", "relative_intensity": 22, "raman_active": false, "kinetic_energy": "Na 86%"}, {"frequency_cm-1": 149, "symmetry": "A2g", "relative_intensity": null, "raman_active": false, "kinetic_energy": "Na 89%"}, {"frequency_cm-1": 151, "symmetry": "Eg", "relative_intensity": null, "raman_active": true, "kinetic_energy": "F 100%", "motion": "turns AuF₄ groups"}, {"frequency_cm-1": 169, "symmetry": "A2u (∥ c)", "relative_intensity": 29, "raman_active": false, "kinetic_energy": "Na 92%"}, {"frequency_cm-1": 174, "symmetry": "Eg", "relative_intensity": null, "raman_active": true, "kinetic_energy": "Na 100%"}, {"frequency_cm-1": 191, "symmetry": "A2g", "relative_intensity": null, "raman_active": false, "kinetic_energy": "F 89%", "motion": "turns AuF₄ groups"}, {"frequency_cm-1": 212, "symmetry": "B2u", "relative_intensity": null, "raman_active": false, "kinetic_energy": "F 100%", "motion": "bends AuF₄ groups"}, {"frequency_cm-1": 220, "symmetry": "B2g", "relative_intensity": null, "raman_active": true, "kinetic_energy": "F 100%", "motion": "bends AuF₄ groups"}, {"frequency_cm-1": 233, "symmetry": "A1g", "relative_intensity": null, "raman_active": true, "kinetic_energy": "F 100%", "motion": "bends AuF₄ groups"}, {"frequency_cm-1": 243, "symmetry": "A2u (∥ c)", "relative_intensity": 4, "raman_active": false, "kinetic_energy": "F 90%", "motion": "bends AuF₄ groups"}, {"frequency_cm-1": 248, "symmetry": "Eu (⊥ c)", "relative_intensity": 31, "raman_active": false, "kinetic_energy": "F 85%", "motion": "bends AuF₄ groups"}, {"frequency_cm-1": 268, "symmetry": "A1u", "relative_intensity": null, "raman_active": false, "kinetic_energy": "F 100%", "motion": "bends AuF₄ groups"}, {"frequency_cm-1": 269, "symmetry": "Eu (⊥ c)", "relative_intensity": 11, "raman_active": false, "kinetic_energy": "F 89%", "motion": "bends AuF₄ groups"}, {"frequency_cm-1": 271, "symmetry": "B1u", "relative_intensity": null, "raman_active": false, "kinetic_energy": "F 92%", "motion": "bends AuF₄ groups"}, {"frequency_cm-1": 550, "symmetry": "Eg", "relative_intensity": null, "raman_active": true, "kinetic_energy": "F 100%", "motion": "stretches Au–F antisymmetrically"}, {"frequency_cm-1": 569, "symmetry": "B1u", "relative_intensity": null, "raman_active": false, "kinetic_energy": "F 83%, Au 17%", "motion": "stretches Au–F antisymmetrically"}, {"frequency_cm-1": 569, "symmetry": "Eu (⊥ c)", "relative_intensity": 100, "raman_active": false, "kinetic_energy": "F 83%, Au 17%", "motion": "stretches Au–F antisymmetrically"}, {"frequency_cm-1": 572, "symmetry": "A1g", "relative_intensity": null, "raman_active": true, "kinetic_energy": "F 100%", "motion": "stretches Au–F symmetrically"}, {"frequency_cm-1": 575, "symmetry": "A2u (∥ c)", "relative_intensity": 71, "raman_active": false, "kinetic_energy": "F 81%, Au 18%", "motion": "stretches Au–F antisymmetrically"}, {"frequency_cm-1": 579, "symmetry": "B2g", "relative_intensity": null, "raman_active": true, "kinetic_energy": "F 100%", "motion": "stretches Au–F symmetrically"}]}, "ground_state": {"method": "r²SCAN", "program": "dft", "energy_above_hull_meV_per_atom": 0, "magnetic_order": "none"}, "notes_on_the_results": {"notes": ["The Born charges, as means over directions and each element's atoms, are 1.23 for Na, 2.25 for Au and −0.87 for F. A line's dipole needn't follow from the mean Born charges, since their principal values run from 1.44 to 2.90 for Au and from −1.57 to −0.51 for F.", "The remaining notes are on the crystal's structure and ground state.", "Learned potentials relaxed some other structures of this formula and put them higher, and DFT didn't calculate them, so one may still be lower."]}, "run_times": {"this_property": ["r²SCAN DFPT Γ-point phonons, permittivity and Born charges with their ground state (12 atoms, 5×5×5 k-mesh, further k-points of its own for the field's response): 36 s on 16 vCPUs (Intel Xeon)."]}}